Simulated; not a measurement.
{"formula": "Sr2InNpS6", "space_group": "P2_1/c", "property": "electric field gradients and quadrupole couplings", "method": {"name": "r²SCAN+rVV10", "program": "dft", "known_error": "In our tests on 74 crystals, none a known magnet or with a U, 83 quadrupole couplings lay typically 10% from the measured ones, but small ones can be far off, and in four salts with nearly degenerate d orbitals Fe's Mössbauer splittings were mostly 1.6 to 3 times too large."}, "notes": ["The gradients are for atoms at rest. Vzz is the tensor's principal value of largest size. A coupling is the size of eQVzz/h, for the isotope's tabulated quadrupole moment Q (Stone, IAEA, INDC(NDS)-0833, 2021). A site's number counts its element's sites in the structure's order.", "Spin–orbit coupling is left out, which can move the gradients at and beside In and Np. In our tests it moved some heavy elements' by next to nothing, and Bi's in Bi₂Se₃ by over half.", "The gradients are those of the magnetic state, whose order, uneven filling of the orbitals or slight distortion can give a site a gradient or an asymmetry that the structure's symmetry forbids. Where it makes a site's atoms differ, the largest is given. An NQR line leaves out the hyperfine field of that order, which would split it.", "The remaining notes are on the crystal's structure and ground state.", "A partly filled 5f shell has several states in r²SCAN, and a calculation can end in one that is up to 0.1 eV per atom above the lowest, with another gap and another ranking of the magnetic orders.", "The ground state's moments on neptunium are the spins alone, without the orbital moments that spin–orbit coupling brings. The real moments on neptunium, and their order, may be quite different, or they may vanish.", "r²SCAN puts the filled 5f levels of neptunium too high and the empty ones too low, so the real gap may be much wider than r²SCAN's.", "With spin–orbit coupling a gap in r²SCAN+rVV10 is usually too narrow, so it needn't be nearer the real one than the gap without.", "r²SCAN+rVV10 can choose the wrong magnetic order, or give one to a crystal that really has none."], "values": {"sites": {"Sr": {"Vzz_1e21_V_per_m2": -3.11, "asymmetry": 0.36, "isotope": "87Sr", "quadrupole_coupling_size_MHz": 23.0, "highest_NQR_line_MHz": 3.79}, "In": {"Vzz_1e21_V_per_m2": 3.1, "asymmetry": 0.07, "Vzz_axis": "at 87° to its shortest bond (to S)", "isotope": "115In", "quadrupole_coupling_size_MHz": 57.8, "highest_NQR_line_MHz": 9.63}, "Np": {"Vzz_1e21_V_per_m2": null}, "S1": {"Vzz_1e21_V_per_m2": 4.8, "asymmetry": 0.26, "isotope": "33S", "quadrupole_coupling_size_MHz": 8.06, "highest_NQR_line_MHz": 4.08}, "S2": {"Vzz_1e21_V_per_m2": 5.59, "asymmetry": 0.36, "isotope": "33S", "quadrupole_coupling_size_MHz": 9.38, "highest_NQR_line_MHz": 4.79}, "S3": {"Vzz_1e21_V_per_m2": 6.02, "asymmetry": 0.3, "isotope": "33S", "quadrupole_coupling_size_MHz": 10.1, "highest_NQR_line_MHz": 5.12}}}, "structure": {"cell": {"a": 6.773, "b": 7.304, "c": 11.894, "beta": 123.8}, "sites": [["Sr", "4e", 0.2174, 0.0854, 0.747], ["In", "2a", 0, 0, 0], ["Np", "2d", 0.5, 0, 0.5], ["S", "4e", 0.1359, 0.1913, 0.4465], ["S", "4e", 0.2614, 0.6943, 0.446], ["S", "4e", 0.3585, 0.0277, 0.2492]], "relaxed_in": "r²SCAN+rVV10", "starting_structure": "a calculated one from the Alexandria database"}, "ground_state": {"method": "r²SCAN+rVV10", "program": "dft", "energy_above_hull_meV_per_atom": 77, "magnetic_order": "ferromagnetic"}, "notes_on_the_results": {"notes": ["In 10²¹ V/m², Vzz comes out as +5.09 (asymmetry 0.61) at Np. That isn't given as a value, since the f shell may be partly filled, and this calculation can't be relied on for which of its orbitals are filled.", "Among the atoms of In, Vzz lies along 2 different directions.", "By Löwdin's projections, In's p orbital along the axis of Vzz holds 0.52 electrons, and the two across it 0.54 each on average. These counts move charge from anions to cations, so they compare only between sites with like neighbours, and to about 0.03 electron. In our tests an imbalance of under 0.2 electron followed the gradient poorly."]}, "run_times": {"this_property": ["r²SCAN+rVV10 single point with electric field gradients (20 atoms, 96 k-points, spin-polarised): 2.5 min on 16 vCPUs (Intel Xeon).", "r²SCAN+rVV10 single point (20 atoms, 96 k-points, spin-polarised): 54 s on 16 vCPUs (AMD EPYC).", "Together these used 54 vCPU-minutes."]}}